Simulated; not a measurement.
{"formula": "Tl2CdSnTe4", "space_group": "I-42m", "property": "Seebeck coefficient against doping and temperature", "of": {"carriers": "holes"}, "method": {"name": "Boltzmann equation at a constant relaxation time, on HSE06's bands with spin–orbit coupling, as our own script fitted them to its levels and r²SCAN's", "program": "The DFT code and BoltzTraP2 26.3.1", "known_error": "In our tests on 16 doped crystals with gaps under 1 eV in r²SCAN, it missed 66 measured coefficients by 20 μV/K in the median, and nine in ten by under 70."}, "notes": ["BoltzTraP2 interpolated the bands from 204 k-points that symmetry leaves distinct, and misses further points near the edges by about 1 meV.", "Each mass is that of one parabolic band with as many holes and the same conductivity or Seebeck coefficient. Those are of the holes alone, and count the undoped crystal's own among them.", "The values without an axis are for grains of all orientations side by side.", "While one sign of carrier conducts, the coefficient depends on how the relaxation time changes with energy, and not on its length. The second set of values has scattering in proportion to the density of states, which in doped crystals missed measurements by more, nearly always falling short, and sometimes had the wrong sign.", "The highest power factor is sought among the dopings of 10¹⁷ to 10²¹ per cm³ that give the coefficient the carriers' own sign, and leave the Fermi level within 0.5 eV of the gap.", "Doping only moves the Fermi level in the static crystal's bands, which is crude at 10²¹ per cm³. Phonon drag and polarons are left out, and whether the crystal can be so doped or so heated isn't calculated.", "The remaining notes are on the crystal's structure and ground state.", "Without spin–orbit coupling, a narrow gap in r²SCAN+rVV10 of a compound of Sb, Te, Hg or Tl can be too wide as well as too narrow."], "caution": "Some of these results are doubtful; see the notes after them.", "structure": {"cell": {"a": 8.507, "c": 7.221}, "sites": [["Tl", "4c", 0, 0.5, 0], ["Cd", "2a", 0, 0, 0], ["Sn", "2b", 0, 0, 0.5], ["Te", "8i", 0.1807, 0.1807, 0.2595]], "relaxed_in": "r²SCAN+rVV10", "starting_structure": "a measured one from the Crystallography Open Database"}, "values": {"net_doping_per_cm3": [1e+18, 1e+19, 1e+20, 1e+21], "seebeck_coefficient_microvolt_per_K": {"300 K": [398, 207, 63, null], "600 K": [480, 290, 118, 50], "900 K": [115, 332, 166, 73]}, "seebeck_coefficient_with_scattering_by_density_of_states_microvolt_per_K": {"300 K": [349, 164, 33, null], "600 K": [431, 239, 70, -44], "900 K": [277, 280, 103, -33]}, "seebeck_coefficient_by_axis_microvolt_per_K": {"a": {"300 K": [396, 205, 60, null], "600 K": [477, 286, 113, 29], "900 K": [177, 327, 156, 46]}, "c": {"300 K": [419, 228, 83, null], "600 K": [502, 325, 152, 100], "900 K": [-129, 363, 221, 130]}}, "conductivity_over_relaxation_time_1e18_per_ohm_m_s": {"300 K": [0.071, 0.7, 6.0, null], "600 K": [0.064, 0.63, 5.6, 29], "900 K": [0.13, 0.57, 5.0, 26]}, "conductivity_over_relaxation_time_by_axis_1e18_per_ohm_m_s": {"a": {"300 K": [0.097, 0.95, 7.9, null], "600 K": [0.086, 0.84, 7.2, 30], "900 K": [0.16, 0.73, 6.3, 27]}, "c": {"300 K": [0.019, 0.19, 2.3, null], "600 K": [0.021, 0.21, 2.3, 26], "900 K": [0.082, 0.24, 2.4, 25]}}, "undoped_seebeck_coefficient_microvolt_per_K": {"600 K": -167, "900 K": -123}, "undoped_seebeck_coefficient_with_scattering_by_density_of_states_microvolt_per_K": {"600 K": 151, "900 K": 136}, "undoped_seebeck_coefficient_by_axis_microvolt_per_K": {"a": {"600 K": -46, "900 K": -46}, "c": {"600 K": -528, "900 K": -348}}, "undoped_conductivity_over_relaxation_time_1e18_per_ohm_m_s": {"600 K": 0.0079, "900 K": 0.13}, "undoped_conductivity_over_relaxation_time_by_axis_1e18_per_ohm_m_s": {"a": {"600 K": 0.0088, "900 K": 0.14}, "c": {"600 K": 0.0059, "900 K": 0.097}}, "undoped_carriers_of_each_sign_per_cm3": {"600 K": 5.1e+16, "900 K": 9.8e+17}, "fermi_level_below_the_valence_band_top_eV": {"300 K": [-0.06, 0.01, 0.15, null], "600 K": [-0.17, -0.04, 0.13, 0.48], "900 K": [-0.27, -0.12, 0.09, 0.44]}, "conductivity_mass_in_electron_masses": {"300 K": [0.4, 0.4, 0.47, null], "600 K": [0.44, 0.45, 0.5, 0.98], "900 K": [0.5, 0.51, 0.57, 1.1]}, "seebeck_mass_in_electron_masses": {"300 K": [0.47, 0.47, 0.46, null], "600 K": [0.47, 0.47, 0.48, 0.85], "900 K": [0.49, 0.49, 0.51, 0.83]}, "highest_power_factor_over_relaxation_time_1e10_W_per_m_K2_s": {"300 K": 3.3, "600 K": 8.1, "900 K": 14}, "doping_at_that_power_factor_per_cm3": {"300 K": 2e+19, "600 K": 6e+19, "900 K": 1e+20}, "seebeck_coefficient_at_that_power_factor_microvolt_per_K": {"300 K": 147, "600 K": 148, "900 K": 142}, "gap_of_these_bands_eV": 0.68}, "ground_state": {"method": "r²SCAN+rVV10", "program": "dft", "energy_above_hull_meV_per_atom": 0, "magnetic_order": "none"}, "notes_on_the_results": {"notes": ["The bands are r²SCAN's, corrected by a fit to HSE06's own levels at 36 k-points. Near the edges the fit misses a point that is left out of it by about 2 meV, on average.", "The bands have a gap of 0.68 eV, against a gap of 0.49 eV in r²SCAN with spin–orbit coupling.", "Within 0.3 eV of their top, the valence bands have maxima at the zone-boundary point k = (1, 0, 0) (one valley). Here k is in the reciprocal axes of the conventional cell. Valleys with a barrier of under 15 meV between them count as one.", "The undoped crystal's own electrons and holes change the coefficient by 10 μV/K or more up to 10¹⁹ per cm³ at 900 K, and the second set's often at heavier doping and lower temperature too. Those values hang on the gap, and on giving electrons and holes the same relaxation time.", "The undoped values hang on the gap, and the coefficient above all on the assumption that electrons and holes have the same relaxation time. At 600 and 900 K the two sets disagree even in its sign, so the bands alone don't settle it. At 600 K they hold only for a perfect crystal, since a real one's defects can outnumber so few carriers. At 300 K the gap is too wide for the sums to give them.", "A null Seebeck coefficient at one doping is where the Fermi level would lie over 0.5 eV beyond the gap, which wasn't calculated."]}, "run_times": {"this_property": ["r²SCAN single point, 2 runs (8 atoms): 10 s (32 k-points) and 15 s (144 k-points) on 4 vCPUs (AMD EPYC).", "r²SCAN single point with band energies, 3 runs (8 atoms, 5×5×5 k-mesh): from 13 s (bands at 10 k-points) to 27 s (bands at 59 k-points) on 4 vCPUs (AMD EPYC), summing to 55 s.", "r²SCAN+SOC single point with band energies, 6 runs (8 atoms, 4×4×4 k-mesh): from 12 s (bands at 9 k-points) to 41 s (bands at 82 k-points) on 16 vCPUs (AMD EPYC), summing to 2.3 min.", "r²SCAN+SOC single point with band energies (8 atoms, 4×4×4 k-mesh, bands at 6 k-points): 25 s on 4 vCPUs (AMD EPYC).", "Gaussian-process model of a hybrid's correction to the bands, 3 runs: 1 to 2 s each on 4 vCPUs (AMD EPYC), summing to 4 s.", "HSE06+SOC single point with band energies, 3 runs (8 atoms, 3×3×3 k-mesh, light settings): from 2.0 min (bands at 9 k-points) to 2.8 min (bands at 12 k-points) on 16 vCPUs (AMD EPYC), summing to 7.0 min.", "BoltzTraP2, band interpolation and Boltzmann transport (8 atoms, 10 bands, 204 irreducible k-points): 8 s on 4 vCPUs (AMD EPYC).", "BoltzTraP2, band interpolation and search for valleys (8 atoms, 10 bands, 204 irreducible k-points): 5 s on 4 vCPUs (AMD EPYC).", "Together these used 2.6 vCPU-hours."]}}